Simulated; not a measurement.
{"formula": "AcThTe6", "space_group": "Amm2", "property": "Bader charges", "method": {"name": "r²SCAN+rVV10, with Bader's analysis of the density", "program": "our DFT code", "known_error": "In our tests on over 100 crystals, our DFT code's and VASP's mean charges of an element differed by 0.01 e in the median, and by about 0.3 e at most, in perchlorates, where our DFT code's match a calculation with all the electrons."}, "notes": ["Sites are numbered by element in the order of the structure's list, and are given only where an element's atoms differ by 0.05 e or more.", "A Bader charge is not an oxidation state: in a salt it's usually smaller, and in an alloy it also counts how the atoms share the space.", "Our own script averages the atoms' charges, and gives any maximum of the density on a bond between two like atoms of a non-metal or metalloid to those atoms.", "Electrons between the atoms, as in an electride, count as an atom's unless the density has a maximum there.", "The values leave out spin–orbit coupling."], "values": {"mean_charges_e": {"Ac": 1.83, "Th": 1.96, "Te": -0.63}, "charges_of_unlike_sites_e": {"Te1": -0.37, "Te2": -0.37, "Te3": -1.1, "Te4": -0.37, "Te5": -1.2, "Te6": -0.37}, "mean_basin_volumes_Å3": {"Ac": 25.3, "Th": 23.2, "Te": 35.8}}, "structure": {"cell": {"a": 4.489, "b": 4.488, "c": 26.14}, "sites": [["Ac", "2a", 0, 0, 0], ["Th", "2b", 0.5, 0, 0.3307], ["Te", "2a", 0, 0, 0.2401], ["Te", "2a", 0, 0, 0.5999], ["Te", "2a", 0, 0, 0.8673], ["Te", "2b", 0.5, 0, 0.1002], ["Te", "2b", 0.5, 0, 0.4567], ["Te", "2b", 0.5, 0, 0.7403]], "relaxed_in": "r²SCAN+rVV10", "starting_structure": "a calculated one from the Alexandria database"}, "ground_state": {"method": "r²SCAN+rVV10", "program": "our DFT code", "energy_above_hull_meV_per_atom": 6, "magnetic_order": "none"}, "run_times": {"this_property": ["Our DFT code, r²SCAN+rVV10 single point with Bader charges (8 atoms, 324 k-points): 75 s on 16 vCPUs (Intel Xeon)."]}}